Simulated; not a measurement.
{"formula": "Na3CoF7", "space_group": "Cm", "property": "relaxed structure and formation energy", "method": {"name": "r²SCAN+U (U = 2.3 eV on Co)", "program": "dft", "known_error": "On oxides and halides with a U in our tests, it missed measured formation enthalpies by 0.03 eV per atom and volumes by 1% on average. Its competing phases and elements may have used any of our builds. Put on one zero, their energies agreed within 0.13 meV per atom in nine of ten, but about one magnetic run in fifty ended in another state."}, "notes": ["A learned potential took the relaxation's first steps, and DFT finished it. No distortion of lower symmetry was looked for, except any that an order of spins or orbitals brings, so the crystal may be unstable against one.", "The hull is built from a list of measured and predicted phases of these elements, in the same method. Most of those were relaxed by a learned potential and then loosely by DFT, which in a few left the potential's cell as it was.", "The energies of the metals with a U, and of O₂, F₂ and Cl₂, each have a shift that is fitted to measured formation enthalpies.", "In our tests on fluorides of Cr and Co, the method favoured the metal's higher valence by about 0.2 eV per metal atom, which bears on the energy above the hull.", "A label such as Na1 counts that element's sites, in the structure's order.", "The formation energy is relative to bcc Na, Co's fitted energy and F₂'s fitted energy.", "Our list of phases has no other structure of this formula, so none was compared.", "In our tests on five chlorides and bromides, the gap in r²SCAN with a U was up to 1.5 eV too narrow. We have tested no fluoride, whose gap may be several eV too narrow.", "r²SCAN+U can choose the wrong magnetic order, or give one to a crystal that really has none."], "caution": "Some of these results are doubtful; see the notes after them.", "structure": {"cell": {"a": 7.457, "b": 7.377, "c": 5.632, "beta": 115.81}, "sites": [["Na", "2a", 0, 0, 0], ["Na", "4b", 0.01, 0.2735, 0.5345], ["Co", "2a", 0.4995, 0, 0.0276], ["F", "2a", 0.3496, 0, 0.2107], ["F", "2a", 0.6545, 0, 0.8526], ["F", "2a", 0.979, 0, 0.6097], ["F", "4b", 0.1432, 0.3226, 0.2403], ["F", "4b", 0.3537, 0.1726, 0.8086]], "relaxed_in": "r²SCAN+U (U = 2.3 eV on Co)", "before_relaxation": {"source": "a calculated one from the Open Quantum Materials Database", "space_group": "Cm", "cell": {"a": 7.129, "b": 7.244, "c": 5.421, "beta": 114.91}, "sites": [["Na", "2a", 0, 0, 0], ["Na", "4b", 0.0057, 0.2775, 0.52], ["Co", "2a", 0.4989, 0, 0.0183], ["F", "2a", 0.343, 0, 0.2126], ["F", "2a", 0.6586, 0, 0.8313], ["F", "2a", 0.9769, 0, 0.5878], ["F", "4b", 0.1533, 0.3166, 0.2338], ["F", "4b", 0.3425, 0.1782, 0.7961]]}}, "values": {"formation_energy_eV_per_atom": -2.449, "energy_above_hull_meV_per_atom": 61, "band_gap_eV": 0.73, "gap_is_direct": false, "least_direct_gap_eV": 0.74, "density_g_per_cm3": 3.11, "volume_Å3_per_atom": 12.68, "magnetic_order": "ferromagnetic", "kind_of_order_is_decided_in_this_method": false, "net_moment_μB_per_formula_unit": 1.0, "dimensions_of_bonding": 3, "is_polar": true, "nearest_neighbours_Å": {"Co–F": 1.78, "Na–F": 2.1}, "neighbours": {"Na1": "7 F (3 at 2.13 to 2.35 and 4 at 2.68 to 2.72 Å)", "Na2": "7 F at 2.10 to 2.60 Å", "Co": "6 F (4 at 1.78 and 2 at 1.82 Å) [CoF₆ octahedron, angles 87 to 94°]", "F1 and F2": "1 Co at 1.82 Å and 3 Na at 2.34 to 2.38 Å", "F3": "3 Na (2 at 2.10 and 1 at 2.13 Å)", "F4": "1 Co at 1.78 Å and 3 Na (1 at 2.30, 1 at 2.60 and 1 at 2.72 Å)", "F5": "1 Co at 1.78 Å and 3 Na (1 at 2.34, 1 at 2.46 and 1 at 2.68 Å)"}, "shortest_distances_of_other_pairs_Å": {"Na–Co": 3.27, "Na–Na": 3.33}, "lowest_mixture_of_other_formulas": [{"formula": "Na2CoF6", "space_group": "P2_1/c", "share_of_atoms": 0.818, "formation_energy_eV_per_atom": -2.409, "structure_is_from": "our own calculations"}, {"formula": "NaF", "space_group": "Fm-3m", "share_of_atoms": 0.182, "formation_energy_eV_per_atom": -2.962, "structure_is_from": "the Materials Project"}], "energy_above_that_mixture_meV_per_atom": 61}, "notes_on_the_results": {"notes": ["Another state ties with parallel spins, which are shown by convention.", "The lowest orders that were compared lie within 1 meV per magnetic atom of each other, so in this method the crystal would order only below about 10 K, if at all, unless other pairs of spins couple more strongly.", "Through its 7 F, each Na shares edges with 6 Na and 2 Co, and corners with 2 Na and 2 Co. Through its 6 F, Co shares edges with 6 Na, and corners with 6 Na.", "The relaxed crystal is itself among the listed phases, one from OQMD.", "The magnetic order is undecided, since the lowest states are too close to rank with confidence.", "Occupations of the d shells' natural orbitals, out of 1 for each spin, with U = 2.3 eV on Co: Co, majority 1.00 × 3, 0.45, 0.42 and minority 1.00 × 2, 0.41, 0.33, 0.23.", "The electrons with a U may settle in several states, and this is the lowest that a search found in this cell.", "The band gap is indirect, from Γ to the zone-boundary point k = (0, 1, 0). Both edges of the gap belong to the minority spin. The least direct gap within one spin lies at the zone-boundary point k = (0, 1, 0). Here k is in the reciprocal axes of the conventional cell."]}, "run_times": {"relaxation_and_ground_state": ["The learned potential PET-OMat, first guess at the structure, which DFT may not use (11 atoms): 12 s on 4 vCPUs (AMD EPYC).", "r²SCAN+U single point, 13 runs (11 atoms): from 11 s (36 k-points, spin-polarised, light settings) to 2.2 min (60 k-points, spin-polarised) on 4 vCPUs (Intel Xeon), summing to 9.4 min.", "r²SCAN+U single point, 15 runs (spin-polarised): from 10 s (22 atoms, 72 k-points, light settings) to 2.0 min (22 atoms, 96 k-points, light settings) on 16 vCPUs (Intel Xeon), summing to 9.8 min.", "r²SCAN+U search for the lowest filling of the orbitals, 3 runs (11 atoms, 18 k-points, spin-polarised, light settings): 29 s to 4.3 min each on 4 vCPUs (Intel Xeon), summing to 7.4 min.", "r²SCAN+U relaxation (11 atoms, 144 k-points, spin-polarised, 6 steps): 23 s on 16 vCPUs (Intel Xeon).", "r²SCAN+U single point (11 atoms, 60 k-points, spin-polarised): 1.9 min on 4 vCPUs (Intel Xeon).", "r²SCAN+U single point with band energies, 2 runs (11 atoms, 288 k-points, spin-polarised): 28 s (bands at 10 k-points) and 44 s (bands at 227 k-points) on 16 vCPUs (Intel Xeon).", "Together these used 4.3 vCPU-hours."]}}